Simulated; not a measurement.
{"formula": "AgSbS2", "space_group": "C2/c", "property": "lattice thermal conductivity", "of": {"temperature_K": 600}, "method": {"name": "the phonons' Boltzmann equation with three-phonon, four-phonon and isotope scattering, and wave-like tunnelling between branches, on forces from r²SCAN", "program": "The DFT code, phono3py 4.13 and FourPhonon 1.3, with our own scripts for the force constants", "known_error": "In our tests near 300 K, some in PBEsol, crystals that were too anharmonic for this method or had imaginary modes came out at 0.3 to 4 times the measured value."}, "notes": ["An element's sites are numbered in the order in which the structure lists them.", "Wavevectors q are in the reciprocal axes of the conventional cell.", "The values leave out spin–orbit coupling.", "The remaining notes are on the crystal's structure and ground state.", "r²SCAN puts Cu's and Ag's filled d levels too high, so such a compound's gap is typically 0.6 to 1.1 eV too narrow, and can close."], "caution": "Some of these results are doubtful; see the notes after them.", "values": {"conductivity_W_per_m_K": null}, "structure": {"cell": {"a": 12.797, "b": 4.626, "c": 13.273, "beta": 98.65}, "sites": [["Ag", "4a", 0, 0, 0], ["Ag", "4e", 0, 0.4914, 0.25], ["Sb", "8f", 0.2452, 0.0246, 0.8723], ["S", "8f", 0.1088, 0.3074, 0.4142], ["S", "8f", 0.1439, 0.1524, 0.699]], "relaxed_in": "r²SCAN", "starting_structure": "a calculated one from the Materials Project"}, "ground_state": {"method": "r²SCAN", "program": "dft", "energy_above_hull_meV_per_atom": 0, "magnetic_order": "none"}, "notes_on_the_results": {"notes": ["The conductivity isn't settled, since in displacements as large as thermal motion's at 600 K the cubic forces are 30.8% of the harmonic ones, and we trust force constants of the lattice at rest only up to 30%. The fitted force constants give no imaginary phonon.", "Its phonons' widths are on average 11.4% of their frequencies, where we trust this perturbation theory only up to 8%. Without four-phonon scattering, whose calculated rates are unsure once they are so high, the mean width would be 5.0%. The solution itself came to 0.43 W/(m K), as a mean over directions. That and the figures below may be far off, and count as no values. In our tests, crystals that were too anharmonic mostly came out at 0.4 to 0.9 times their measured conductivities, but CuI at 4 times. The force constants were fitted to the forces in 86 randomly displaced supercells, with Born charges found by perturbation theory with r²SCAN.", "By direction, the solution came to 0.48 W/(m K) along a, 0.36 along b and 0.48 along c, and its principal values are 0.32, 0.36 and 0.60. The lowest lies 40° from the normal to b and c.", "The heat capacity is 1.68 MJ/(m³ K). In displacements as large as classical thermal motion's, the cubic forces are 31% of the harmonic ones. The strongest bonds set that figure, which says little of a loosely held atom. Over all the modes, most of which carry little heat, the phonons' widths are on average 11.4% of their frequencies, and would be 5.0% without four-phonon scattering. Four-phonon collisions make 31% of the scattering of those that carry the heat.", "Half of the heat is carried by phonons below 20 cm⁻¹, and nine tenths below 92, in a spectrum that reaches 333 and whose widest gap runs from 121 to 164. Half is carried by free paths of over 9.3 nm, in modes that hold 0.41% of the heat capacity. Half is carried by phonons that are faster than 1.3 km/s, and half by those that live longer than 6.1 ps. These medians follow whichever modes still carry the heat, so more scattering can raise them.", "By frequency, in steps of 20 cm⁻¹ from zero, the shares of the heat are 50, 27, 7, 5, 3, 2, 0, 0, 1 and 1%, with 5% above 200. By branch, counted from the lowest at each wavevector, the first 6 carry 20, 29, 20, 3, 3 and 1%, and the other 42 together 23%.", "These are the 8 modes with the largest shares of the heat on this mesh of 550 wavevectors, each with its number of equivalent wavevectors, its frequency, speed and lifetime, and their joint share: branch 3 at q = (1/5, 0, 0), ×2, 16 cm⁻¹, 3.0 km/s, 15 ps, 3.7%; branch 3 at q = (0, 0, 1/5), ×2, 16 cm⁻¹, 3.0 km/s, 13 ps, 3.1%; branch 2 at q = (0, 1/11, 0), ×2, 12 cm⁻¹, 1.7 km/s, 27 ps, 3.0%; branch 2 at q = (1/5, 0, 0), ×2, 9 cm⁻¹, 1.7 km/s, 37 ps, 3.0%; branch 3 at q = (0, 1/11, 0), ×2, 15 cm⁻¹, 2.1 km/s, 16 ps, 2.7%; branch 2 at q = (0, 1/11, 1/5), ×4, 13 cm⁻¹, 1.7 km/s, 16 ps, 2.5%; branch 3 at q = (1/5, 1/11, 0), ×4, 23 cm⁻¹, 2.6 km/s, 6.1 ps, 2.4%; branch 3 at q = (0, 1/11, 1/5), ×4, 21 cm⁻¹, 2.4 km/s, 6.1 ps, 1.9%. The modes nearest Γ also stand for the longer waves that the mesh misses, so their shares, and those of the lowest frequencies, depend on the mesh. The four-phonon rates are sampled at random, so the lifetime and share of a mode that is scattered mostly that way can be far off.", "It would be 35% higher without four-phonon scattering, the same with one isotope of each element, and the same by relaxation times. Tunnelling between modes gives 47% of it, or 0.20 W/(m K), which is left out of the shares of the heat above. Our own correction for the longest sound waves, which phono3py's mesh samples poorly, gives 9% of the conductivity. In grains of 100 nm, whose walls scatter every phonon, it is 0.39 W/(m K), or 91% as much. That includes 0.20 W/(m K) of tunnelling, which was calculated again with the walls' scattering added to the modes' widths. Of the heat in those grains, tunnelling aside, half is carried below 23 cm⁻¹ and nine tenths below 102, and the lowest three branches carry 64%. With tunnelling, the conductivity within such a grain is 0.44 W/(m K) along a, 0.32 along b and 0.45 along c. Tunnelling isn't calculated again for the mean values without four-phonon scattering and with one isotope of each element, but is held at 0.20 W/(m K).", "By the fitted force constants, the lowest optical mode at Γ is 29 cm⁻¹, moving the atoms mostly along b, with 55% of its kinetic energy on Ag (55% on Ag2), 29% on Sb and 15% on S (10% on S2); and the lowest mode of the waves that double the cell, at q = (0, 0, 1/2), is 15 cm⁻¹, with 43% of its kinetic energy on Sb, 33% on Ag (19% on Ag2 and 14% on Ag1) and 23% on S (12% on S2 and 11% on S1). Under 40 cm⁻¹ the fit can be off by tens of cm⁻¹, and can hide a weak instability. A mode can be low because its atoms are heavy, so these shares needn't show which atom is held most loosely.", "At 600 K its phonons are strongly damped. Heat then also shifts their frequencies, which is left out, and can change the value by a third or more.", "A separate calculation of its harmonic spectrum, by frozen waves, found no imaginary mode at its own wavevectors.", "The remaining notes are on the crystal's structure and ground state.", "The crystal's relaxation began in space group Cc with 16 atoms in the primitive cell, and ended within 0.03 Å of the higher symmetry of space group C2/c.", "Learned potentials relaxed some other structures of this formula and put them higher, and DFT didn't calculate them, so one may still be lower."]}, "run_times": {"this_property": ["Drawing of randomly displaced supercells: 2 s on 4 vCPUs (AMD EPYC).", "r²SCAN single point, 88 runs: from 11 s (48 atoms, 2×2×2 k-mesh) to 39 s (80 atoms, 2×2×2 k-mesh) on 16 vCPUs, summing to 31 min.", "r²SCAN single point, 2 runs (48 atoms, 4 k-points): 36 to 39 s each on 4 vCPUs (AMD EPYC).", "r²SCAN DFPT permittivity and Born charges with their ground state (16 atoms, 40 k-points, further k-points of its own for the field's response): 44 s on 16 vCPUs (AMD EPYC).", "phono3py and FourPhonon, phonon Boltzmann transport with three-phonon scattering and randomly sampled four-phonon processes, after a fit of force constants to given forces (16 atoms, 550 three-phonon q-points): 5.9 min on 16 vCPUs (AMD EPYC).", "Together these used 10 vCPU-hours."]}}